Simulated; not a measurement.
{"material": "amorphous Tb₀.₇Ba₀.₃O₀.₉₈N₀.₂₅ on 4H-SiC", "family": "amorphous insulators on GaN and silicon carbide", "design": {"channel": "4H-SiC", "host": "Tb", "guest": "Ba", "share": 0.3, "nitrogen": 0.2}, "what": "one periodic stack of amorphous Tb₀.₇Ba₀.₃O₀.₉₈N₀.₂₅ and 4H-SiC(0001), with two interfaces", "formula": "Ba12Tb28C120H24N12O48Si120", "method": "Quenched from the melt with the learned potential PET-MAD, and partly relaxed in r²SCAN (our DFT code) with the channel's inner planes held. The barriers use this stack's line-up, HSE06 edges for the channel, and dielectric-dependent PBE0 edges for the vibrating glass. The channel is two mirrored halves, whose backs are capped with hydrogen and face each other across a gap.", "check_against_measurements": {"summary": "Barriers for holes were compared with 18 photoemission values from three groups, mostly of simple oxides on GaN. A change of insulator within one group's values was 0.63 eV off, against 1.03 eV for predicting no change, but among the metal oxides alone it was hardly better than predicting no change. Barriers for electrons failed the same check (1.6 eV off, no better than no change), and oxynitrides, the interface's own dipole and the other properties are unchecked.", "properties": {"barrier for holes": {"bar": "missed, with an error in a change of 0.63 eV, where 0.5 was allowed and predicting no change gives 1.03", "least_change_taken_as_resolved": "0.65 eV"}}, "failed": {"barrier for electrons": "an error in a change of 1.63 eV, against a bar of 0.50 and 1.60 for predicting no change"}}, "caveats": ["The learned potential treated Tb as Y. DFT has Tb with its 4f shell in the core, so the edges leave out any 4f levels.", "By our own rule, a cell is partly crystallised if its cations' strongest Bragg peak is over half a perfect crystal's. Glassy ones have 0.15 to 0.4 of it, and some lie between.", "The hybrid's gaps of these glasses can miss those of real films by about 2 eV either way. Silica's is 9.9 eV against a measured 8.9 (Afanas'ev and Stesmans, 2000), and MgO's barriers on GaN are 2.3 eV for holes and 0.1 for electrons, against a measured 1.2 and 2.8 (Supardan and colleagues, 2019)."], "caution": "Some of these results are doubtful; see the notes after them.", "quench_ps": 13.8, "partly_crystallised": false, "strongest_bragg_peak_of_the_cations": 0.266, "barriers_ev": {"electrons": -0.685, "holes": 0.723}, "r2scan_gap_at_one_k_point_ev": 1.106, "largest_force_left_ev_angstrom": 0.119, "structure_from_learned_potential": {"lattice_angstrom": [[9.228, 5.328, 0.0], [-9.228, 5.328, 0.0], [0.0, 0.0, 48.334]], "sites_fractional": [["Si", 0.9964, 0.5043, 0.5711], ["Si", 0.1705, 0.8384, 0.5671], ["Si", 0.0044, 0.004, 0.5539], ["Si", 0.1554, 0.3258, 0.5707], ["Si", 0.3381, 0.6704, 0.5687], ["Si", 0.3347, 0.1698, 0.5681], ["Si", 0.5049, 0.5049, 0.5694], ["Si", 0.6807, 0.8611, 0.5676], ["Si", 0.4954, 0.0041, 0.569], ["Si", 0.6707, 0.3374, 0.5684], ["Si", 0.8338, 0.6823, 0.5667], ["Si", 0.8179, 0.1398, 0.5677], ["C", 0.1685, 0.6677, 0.5555], ["C", 0.3334, 0.0042, 0.5539], ["C", 0.1703, 0.1716, 0.5534], ["C", 0.3308, 0.498, 0.5567], ["C", 0.502, 0.8395, 0.5552], ["C", 0.5027, 0.3369, 0.5551], ["C", 0.6656, 0.678, 0.5553], ["C", 0.839, 0.0015, 0.5487], ["C", 0.6649, 0.166, 0.5552], ["C", 0.8334, 0.5089, 0.5552], ["C", 0.0042, 0.836, 0.5523], ["C", 0.9895, 0.3275, 0.5572], ["Si", 0.1673, 0.6663, 0.5159], ["Si", 0.3344, 0.0008, 0.5152], ["Si", 0.1691, 0.1698, 0.5138], ["Si", 0.3325, 0.4997, 0.5164], ["Si", 0.4998, 0.8338, 0.5157], ["Si", 0.501, 0.3341, 0.5157], ["Si", 0.6653, 0.6682, 0.5156], ["Si", 0.8326, 0.0002, 0.5115], ["Si", 0.6664, 0.167, 0.5156], ["Si", 0.8331, 0.5011, 0.5159], ["Si", 0.0005, 0.8317, 0.5132], ["Si", 0.9975, 0.3326, 0.5166], ["C", 0.1667, 0.5, 0.502], ["C", 0.3333, 0.8333, 0.502], ["C", 0.1667, 1.0, 0.502], ["C", 0.3333, 0.3333, 0.502], ["C", 0.5, 0.6667, 0.502], ["C", 0.5, 0.1667, 0.502], ["C", 0.6667, 0.5, 0.502], ["C", 0.8333, 0.8333, 0.502], ["C", 0.6667, 1.0, 0.502], ["C", 0.8333, 0.3333, 0.502], ["C", 0.0, 0.6667, 0.502], ["C", 0.0, 0.1667, 0.502], ["Si", 0.1667, 0.5, 0.4628], ["Si", 0.3333, 0.8333, 0.4628], ["Si", 0.1667, 1.0, 0.4628], ["Si", 0.3333, 0.3333, 0.4628], ["Si", 0.5, 0.6667, 0.4628], ["Si", 0.5, 0.1667, 0.4628], ["Si", 0.6667, 0.5, 0.4628], ["Si", 0.8333, 0.8333, 0.4628], ["Si", 0.6667, 1.0, 0.4628], ["Si", 0.8333, 0.3333, 0.4628], ["Si", 0.0, 0.6667, 0.4628], ["Si", 0.0, 0.1667, 0.4628], ["C", 0.1667, 0.6667, 0.4497], ["C", 0.3333, 0.0, 0.4497], ["C", 0.1667, 0.1667, 0.4497], ["C", 0.3333, 0.5, 0.4497], ["C", 0.5, 0.8333, 0.4497], ["C", 0.5, 0.3333, 0.4497], ["C", 0.6667, 0.6667, 0.4497], ["C", 0.8333, 0.0, 0.4497], ["C", 0.6667, 0.1667, 0.4497], ["C", 0.8333, 0.5, 0.4497], ["C", 0.0, 0.8333, 0.4497], ["C", 0.0, 0.3333, 0.4497], ["Si", 0.1667, 0.6667, 0.4107], ["Si", 0.3333, 0.0, 0.4107], ["Si", 0.1667, 0.1667, 0.4107], ["Si", 0.3333, 0.5, 0.4107], ["Si", 0.5, 0.8333, 0.4107], ["Si", 0.5, 0.3333, 0.4107], ["Si", 0.6667, 0.6667, 0.4107], ["Si", 0.8333, 0.0, 0.4107], ["Si", 0.6667, 0.1667, 0.4107], ["Si", 0.8333, 0.5, 0.4107], ["Si", 0.0, 0.8333, 0.4107], ["Si", 0.0, 0.3333, 0.4107], ["C", 1.0, 0.5, 0.3978], ["C", 0.1667, 0.8333, 0.3978], ["C", 0.0, 0.0, 0.3978], ["C", 0.1667, 0.3333, 0.3978], ["C", 0.3333, 0.6667, 0.3978], ["C", 0.3333, 0.1667, 0.3978], ["C", 0.5, 0.5, 0.3978], ["C", 0.6667, 0.8333, 0.3978], ["C", 0.5, 1.0, 0.3978], ["C", 0.6667, 0.3333, 0.3978], ["C", 0.8333, 0.6667, 0.3978], ["C", 0.8333, 0.1667, 0.3978], ["Si", 1.0, 0.5, 0.3586], ["Si", 0.1667, 0.8333, 0.3586], ["Si", 0.0, 0.0, 0.3586], ["Si", 0.1667, 0.3333, 0.3586], ["Si", 0.3333, 0.6667, 0.3586], ["Si", 0.3333, 0.1667, 0.3586], ["Si", 0.5, 0.5, 0.3586], ["Si", 0.6667, 0.8333, 0.3586], ["Si", 0.5, 1.0, 0.3586], ["Si", 0.6667, 0.3333, 0.3586], ["Si", 0.8333, 0.6667, 0.3586], ["Si", 0.8333, 0.1667, 0.3586], ["C", 0.1667, 0.6667, 0.3456], ["C", 0.3333, 0.0, 0.3456], ["C", 0.1667, 0.1667, 0.3456], ["C", 0.3333, 0.5, 0.3456], ["C", 0.5, 0.8333, 0.3456], ["C", 0.5, 0.3333, 0.3456], ["C", 0.6667, 0.6667, 0.3456], ["C", 0.8333, 0.0, 0.3456], ["C", 0.6667, 0.1667, 0.3456], ["C", 0.8333, 0.5, 0.3456], ["C", 0.0, 0.8333, 0.3456], ["C", 0.0, 0.3333, 0.3456], ["H", 0.1667, 0.6667, 0.3234], ["H", 0.3333, 0.0, 0.3234], ["H", 0.1667, 0.1667, 0.3234], ["H", 0.3333, 0.5, 0.3234], ["H", 0.5, 0.8333, 0.3234], ["H", 0.5, 0.3333, 0.3234], ["H", 0.6667, 0.6667, 0.3234], ["H", 0.8333, 0.0, 0.3234], ["H", 0.6667, 0.1667, 0.3234], ["H", 0.8333, 0.5, 0.3234], ["H", 0.0, 0.8333, 0.3234], ["H", 0.0, 0.3333, 0.3234], ["Si", 0.9998, 0.5004, 0.9995], ["Si", 0.1731, 0.8295, 0.9983], ["Si", 0.0037, 0.0016, 0.0042], ["Si", 0.1647, 0.3352, 0.9974], ["Si", 0.3449, 0.6728, 0.0006], ["Si", 0.3287, 0.1598, 0.9993], ["Si", 0.4974, 0.4992, 0.0018], ["Si", 0.6742, 0.8391, 0.9974], ["Si", 0.5006, 0.0044, 0.9993], ["Si", 0.6614, 0.337, 0.9993], ["Si", 0.8388, 0.6692, 0.9979], ["Si", 0.8283, 0.1741, 0.9982], ["C", 0.1701, 0.6644, 0.0127], ["C", 0.3322, 0.998, 0.0131], ["C", 0.1691, 0.171, 0.0132], ["C", 0.3317, 0.5001, 0.0134], ["C", 0.508, 0.8399, 0.013], ["C", 0.4946, 0.3304, 0.0133], ["C", 0.6701, 0.6687, 0.0119], ["C", 0.8359, 0.0062, 0.0125], ["C", 0.6646, 0.1715, 0.013], ["C", 0.8337, 0.5023, 0.0124], ["C", 0.0043, 0.8328, 0.0123], ["C", 0.9992, 0.3346, 0.0125], ["Si", 0.1674, 0.6662, 0.0517], ["Si", 0.3331, 0.9995, 0.0518], ["Si", 0.1672, 0.1679, 0.0522], ["Si", 0.3322, 0.4996, 0.052], ["Si", 0.5019, 0.8347, 0.0517], ["Si", 0.4989, 0.3321, 0.0521], ["Si", 0.6676, 0.6674, 0.0514], ["Si", 0.8335, 0.0013, 0.0518], ["Si", 0.6665, 0.1677, 0.0517], ["Si", 0.8333, 0.5003, 0.0515], ["Si", 0.0008, 0.8329, 0.0519], ["Si", 1.0, 0.3336, 0.0514], ["C", 0.1667, 0.5, 0.065], ["C", 0.3333, 0.8333, 0.065], ["C", 0.1667, 1.0, 0.065], ["C", 0.3333, 0.3333, 0.065], ["C", 0.5, 0.6667, 0.065], ["C", 0.5, 0.1667, 0.065], ["C", 0.6667, 0.5, 0.065], ["C", 0.8333, 0.8333, 0.065], ["C", 0.6667, 1.0, 0.065], ["C", 0.8333, 0.3333, 0.065], ["C", 0.0, 0.6667, 0.065], ["C", 0.0, 0.1667, 0.065], ["Si", 0.1667, 0.5, 0.1042], ["Si", 0.3333, 0.8333, 0.1042], ["Si", 0.1667, 1.0, 0.1042], ["Si", 0.3333, 0.3333, 0.1042], ["Si", 0.5, 0.6667, 0.1042], ["Si", 0.5, 0.1667, 0.1042], ["Si", 0.6667, 0.5, 0.1042], ["Si", 0.8333, 0.8333, 0.1042], ["Si", 0.6667, 1.0, 0.1042], ["Si", 0.8333, 0.3333, 0.1042], ["Si", 0.0, 0.6667, 0.1042], ["Si", 0.0, 0.1667, 0.1042], ["C", 0.1667, 0.6667, 0.1172], ["C", 0.3333, 0.0, 0.1172], ["C", 0.1667, 0.1667, 0.1172], ["C", 0.3333, 0.5, 0.1172], ["C", 0.5, 0.8333, 0.1172], ["C", 0.5, 0.3333, 0.1172], ["C", 0.6667, 0.6667, 0.1172], ["C", 0.8333, 0.0, 0.1172], ["C", 0.6667, 0.1667, 0.1172], ["C", 0.8333, 0.5, 0.1172], ["C", 0.0, 0.8333, 0.1172], ["C", 0.0, 0.3333, 0.1172], ["Si", 0.1667, 0.6667, 0.1563], ["Si", 0.3333, 0.0, 0.1563], ["Si", 0.1667, 0.1667, 0.1563], ["Si", 0.3333, 0.5, 0.1563], ["Si", 0.5, 0.8333, 0.1563], ["Si", 0.5, 0.3333, 0.1563], ["Si", 0.6667, 0.6667, 0.1563], ["Si", 0.8333, 0.0, 0.1563], ["Si", 0.6667, 0.1667, 0.1563], ["Si", 0.8333, 0.5, 0.1563], ["Si", 0.0, 0.8333, 0.1563], ["Si", 0.0, 0.3333, 0.1563], ["C", 1.0, 0.5, 0.1692], ["C", 0.1667, 0.8333, 0.1692], ["C", 0.0, 0.0, 0.1692], ["C", 0.1667, 0.3333, 0.1692], ["C", 0.3333, 0.6667, 0.1692], ["C", 0.3333, 0.1667, 0.1692], ["C", 0.5, 0.5, 0.1692], ["C", 0.6667, 0.8333, 0.1692], ["C", 0.5, 1.0, 0.1692], ["C", 0.6667, 0.3333, 0.1692], ["C", 0.8333, 0.6667, 0.1692], ["C", 0.8333, 0.1667, 0.1692], ["Si", 1.0, 0.5, 0.2084], ["Si", 0.1667, 0.8333, 0.2084], ["Si", 0.0, 0.0, 0.2084], ["Si", 0.1667, 0.3333, 0.2084], ["Si", 0.3333, 0.6667, 0.2084], ["Si", 0.3333, 0.1667, 0.2084], ["Si", 0.5, 0.5, 0.2084], ["Si", 0.6667, 0.8333, 0.2084], ["Si", 0.5, 1.0, 0.2084], ["Si", 0.6667, 0.3333, 0.2084], ["Si", 0.8333, 0.6667, 0.2084], ["Si", 0.8333, 0.1667, 0.2084], ["C", 0.1667, 0.6667, 0.2214], ["C", 0.3333, 0.0, 0.2214], ["C", 0.1667, 0.1667, 0.2214], ["C", 0.3333, 0.5, 0.2214], ["C", 0.5, 0.8333, 0.2214], ["C", 0.5, 0.3333, 0.2214], ["C", 0.6667, 0.6667, 0.2214], ["C", 0.8333, 0.0, 0.2214], ["C", 0.6667, 0.1667, 0.2214], ["C", 0.8333, 0.5, 0.2214], ["C", 0.0, 0.8333, 0.2214], ["C", 0.0, 0.3333, 0.2214], ["H", 0.1667, 0.6667, 0.2436], ["H", 0.3333, 0.0, 0.2436], ["H", 0.1667, 0.1667, 0.2436], ["H", 0.3333, 0.5, 0.2436], ["H", 0.5, 0.8333, 0.2436], ["H", 0.5, 0.3333, 0.2436], ["H", 0.6667, 0.6667, 0.2436], ["H", 0.8333, 0.0, 0.2436], ["H", 0.6667, 0.1667, 0.2436], ["H", 0.8333, 0.5, 0.2436], ["H", 0.0, 0.8333, 0.2436], ["H", 0.0, 0.3333, 0.2436], ["Ba", 0.4262, 0.2288, 0.8195], ["N", 0.1359, 0.2932, 0.605], ["O", 0.5085, 0.6193, 0.7867], ["Tb", 0.7321, 0.6913, 0.8058], ["O", 0.9759, 0.0318, 0.908], ["O", 0.1841, 0.2364, 0.7396], ["Tb", 0.9552, 0.4867, 0.8054], ["Tb", 0.5579, 0.8931, 0.6305], ["O", 0.6269, 0.0235, 0.8967], ["Ba", 0.9195, 0.2773, 0.632], ["N", 0.0968, 0.4642, 0.836], ["O", 0.7087, 0.46, 0.6636], ["O", 0.4897, 0.4948, 0.968], ["O", 0.6513, 0.3518, 0.966], ["O", 0.6888, 0.2931, 0.725], ["O", 0.0013, 0.0864, 0.6723], ["O", 0.1722, 0.5151, 0.653], ["O", 0.83, 0.7932, 0.6993], ["O", 0.3798, 0.4444, 0.6704], ["O", 0.1389, 0.4458, 0.7103], ["Tb", 0.9342, 0.0743, 0.9503], ["Tb", 0.2846, 0.8024, 0.7547], ["O", 0.6789, 0.3416, 0.6023], ["O", 0.3712, 0.6832, 0.9671], ["O", 0.8445, 0.7287, 0.5993], ["Ba", 0.9191, 0.5101, 0.7022], ["Tb", 0.1751, 0.7031, 0.6305], ["Tb", 0.8034, 0.3428, 0.9398], ["O", 0.1996, 0.5977, 0.7795], ["Tb", 0.3915, 0.9036, 0.8741], ["Tb", 0.7003, 0.1529, 0.7527], ["Tb", 0.0796, 0.5569, 0.876], ["O", 0.4967, 0.01, 0.9663], ["Tb", 0.7263, 0.2273, 0.8653], ["Ba", 0.9135, 0.0933, 0.8075], ["N", 0.7488, 0.9974, 0.5961], ["Ba", 0.4567, 0.2938, 0.7383], ["O", 0.7445, 0.3842, 0.8286], ["Ba", 0.6951, 0.5265, 0.871], ["O", 0.9934, 0.4967, 0.9651], ["O", 0.7917, 0.8555, 0.7753], ["Ba", 0.4881, 0.2061, 0.6381], ["O", 0.3539, 0.6801, 0.6036], ["Ba", 0.1364, 0.2519, 0.8655], ["N", 0.1298, 0.803, 0.7255], ["Tb", 0.7837, 0.9373, 0.8798], ["Tb", 0.4251, 0.6019, 0.8858], ["O", 0.6353, 0.755, 0.9055], ["N", 0.8176, 0.1746, 0.9631], ["O", 0.9479, 0.695, 0.8022], ["O", 0.4186, 0.7447, 0.8514], ["Ba", 0.4659, 0.0086, 0.6988], ["Tb", 0.0456, 0.8559, 0.8371], ["Tb", 0.0667, 0.8857, 0.6893], ["Tb", 0.3331, 0.63, 0.6858], ["O", 0.3456, 0.7453, 0.911], ["O", 0.0112, 0.7281, 0.6557], ["Ba", 0.0466, 0.9998, 0.6189], ["Tb", 0.6618, 0.6474, 0.942], ["O", 0.8511, 0.6772, 0.964], ["N", 0.1412, 0.0686, 0.8155], ["Tb", 0.1896, 0.2609, 0.6927], ["O", 0.3091, 0.1455, 0.9658], ["O", 0.485, 0.0063, 0.6027], ["O", 0.1991, 0.4574, 0.901], ["Tb", 0.7743, 0.9611, 0.6867], ["O", 0.3172, 0.1642, 0.6011], ["N", 0.8511, 0.422, 0.8948], ["O", 0.1623, 0.8507, 0.6002], ["N", 0.1616, 0.3316, 0.9618], ["O", 0.4094, 0.7519, 0.7268], ["O", 0.7058, 0.9894, 0.7275], ["Tb", 0.1361, 0.4034, 0.7529], ["N", 0.9909, 0.5195, 0.6059], ["Tb", 0.1922, 0.5543, 0.9418], ["O", 0.5159, 0.5074, 0.6032], ["Tb", 0.345, 0.3244, 0.9414], ["O", 0.5505, 0.5535, 0.7241], ["Tb", 0.5971, 0.745, 0.7471], ["O", 0.489, 0.124, 0.8572], ["O", 0.676, 0.0647, 0.6604], ["O", 0.5854, 0.7585, 0.6657], ["Ba", 0.0911, 0.8611, 0.9245], ["Tb", 0.5427, 0.8942, 0.937], ["O", 0.4627, 0.0415, 0.7615], ["Tb", 0.6286, 0.5919, 0.6823], ["N", 0.6992, 0.8516, 0.9624], ["Tb", 0.3189, 0.4697, 0.6254], ["O", 0.3599, 0.8225, 0.6605], ["O", 0.1757, 0.8103, 0.9656], ["O", 0.2823, 0.1147, 0.6902], ["N", 0.1421, 0.7959, 0.873], ["O", 0.4998, 0.466, 0.9104], ["Ba", 0.0557, 0.9571, 0.7612], ["O", 0.4058, 0.4637, 0.8471], ["Tb", 0.8197, 0.5552, 0.6245], ["Tb", 0.3329, 0.5847, 0.8188], ["O", 0.855, 0.1311, 0.8544], ["O", 0.9189, 0.3085, 0.7717], ["N", 0.8129, 0.8062, 0.845]]}, "structure_after_r2scan": {"lattice_angstrom": [[9.228, 5.328, 0.0], [-9.228, 5.328, 0.0], [0.0, 0.0, 48.334]], "sites_fractional": [["Si", 0.9963, 0.5015, 0.5709], ["Si", 0.1701, 0.8364, 0.5674], ["Si", 0.003, 0.0017, 0.5553], ["Si", 0.1539, 0.3219, 0.5702], ["Si", 0.3372, 0.6677, 0.5686], ["Si", 0.3341, 0.1678, 0.5679], ["Si", 0.5055, 0.5028, 0.569], ["Si", 0.6808, 0.8581, 0.567], ["Si", 0.4946, 0.0005, 0.5688], ["Si", 0.6686, 0.333, 0.568], ["Si", 0.8332, 0.6799, 0.5667], ["Si", 0.8182, 0.1384, 0.567], ["C", 0.1681, 0.6661, 0.5556], ["C", 0.333, 0.002, 0.554], ["C", 0.1693, 0.169, 0.5532], ["C", 0.3306, 0.4959, 0.5567], ["C", 0.5013, 0.8366, 0.5552], ["C", 0.5022, 0.3347, 0.5549], ["C", 0.6657, 0.6757, 0.555], ["C", 0.8393, 0.9998, 0.5485], ["C", 0.664, 0.163, 0.5549], ["C", 0.8326, 0.5061, 0.5554], ["C", 0.0038, 0.8346, 0.5526], ["C", 0.9895, 0.3261, 0.557], ["Si", 0.1673, 0.6662, 0.516], ["Si", 0.3343, 0.0004, 0.5153], ["Si", 0.1684, 0.1686, 0.5138], ["Si", 0.3323, 0.4991, 0.5164], ["Si", 0.4997, 0.8331, 0.5157], ["Si", 0.5007, 0.3335, 0.5157], ["Si", 0.6653, 0.668, 0.5155], ["Si", 0.8332, 0.0, 0.5115], ["Si", 0.6663, 0.1665, 0.5155], ["Si", 0.8328, 0.5008, 0.5159], ["Si", 0.0007, 0.8322, 0.5134], ["Si", 0.9971, 0.332, 0.5165], ["C", 0.1667, 0.5, 0.502], ["C", 0.3333, 0.8333, 0.502], ["C", 0.1667, 1.0, 0.502], ["C", 0.3333, 0.3333, 0.502], ["C", 0.5, 0.6667, 0.502], ["C", 0.5, 0.1667, 0.502], ["C", 0.6667, 0.5, 0.502], ["C", 0.8333, 0.8333, 0.502], ["C", 0.6667, 1.0, 0.502], ["C", 0.8333, 0.3333, 0.502], ["C", 0.0, 0.6667, 0.502], ["C", 0.0, 0.1667, 0.502], ["Si", 0.1667, 0.5, 0.4628], ["Si", 0.3333, 0.8333, 0.4628], ["Si", 0.1667, 1.0, 0.4628], ["Si", 0.3333, 0.3333, 0.4628], ["Si", 0.5, 0.6667, 0.4628], ["Si", 0.5, 0.1667, 0.4628], ["Si", 0.6667, 0.5, 0.4628], ["Si", 0.8333, 0.8333, 0.4628], ["Si", 0.6667, 1.0, 0.4628], ["Si", 0.8333, 0.3333, 0.4628], ["Si", 0.0, 0.6667, 0.4628], ["Si", 0.0, 0.1667, 0.4628], ["C", 0.1667, 0.6667, 0.4497], ["C", 0.3333, 0.0, 0.4497], ["C", 0.1667, 0.1667, 0.4497], ["C", 0.3333, 0.5, 0.4497], ["C", 0.5, 0.8333, 0.4497], ["C", 0.5, 0.3333, 0.4497], ["C", 0.6667, 0.6667, 0.4497], ["C", 0.8333, 0.0, 0.4497], ["C", 0.6667, 0.1667, 0.4497], ["C", 0.8333, 0.5, 0.4497], ["C", 0.0, 0.8333, 0.4497], ["C", 0.0, 0.3333, 0.4497], ["Si", 0.1667, 0.6667, 0.4107], ["Si", 0.3333, 0.0, 0.4107], ["Si", 0.1667, 0.1667, 0.4107], ["Si", 0.3333, 0.5, 0.4107], ["Si", 0.5, 0.8333, 0.4107], ["Si", 0.5, 0.3333, 0.4107], ["Si", 0.6667, 0.6667, 0.4107], ["Si", 0.8333, 0.0, 0.4107], ["Si", 0.6667, 0.1667, 0.4107], ["Si", 0.8333, 0.5, 0.4107], ["Si", 0.0, 0.8333, 0.4107], ["Si", 0.0, 0.3333, 0.4107], ["C", 1.0, 0.5, 0.3978], ["C", 0.1667, 0.8333, 0.3978], ["C", 0.0, 0.0, 0.3978], ["C", 0.1667, 0.3333, 0.3978], ["C", 0.3333, 0.6667, 0.3978], ["C", 0.3333, 0.1667, 0.3978], ["C", 0.5, 0.5, 0.3978], ["C", 0.6667, 0.8333, 0.3978], ["C", 0.5, 1.0, 0.3978], ["C", 0.6667, 0.3333, 0.3978], ["C", 0.8333, 0.6667, 0.3978], ["C", 0.8333, 0.1667, 0.3978], ["Si", 1.0, 0.5, 0.3586], ["Si", 0.1667, 0.8333, 0.3586], ["Si", 0.0, 0.0, 0.3586], ["Si", 0.1667, 0.3333, 0.3586], ["Si", 0.3333, 0.6667, 0.3586], ["Si", 0.3333, 0.1667, 0.3586], ["Si", 0.5, 0.5, 0.3586], ["Si", 0.6667, 0.8333, 0.3586], ["Si", 0.5, 1.0, 0.3586], ["Si", 0.6667, 0.3333, 0.3586], ["Si", 0.8333, 0.6667, 0.3586], ["Si", 0.8333, 0.1667, 0.3586], ["C", 0.1667, 0.6667, 0.3456], ["C", 0.3333, 0.0, 0.3456], ["C", 0.1667, 0.1667, 0.3456], ["C", 0.3333, 0.5, 0.3456], ["C", 0.5, 0.8333, 0.3456], ["C", 0.5, 0.3333, 0.3456], ["C", 0.6667, 0.6667, 0.3456], ["C", 0.8333, 0.0, 0.3456], ["C", 0.6667, 0.1667, 0.3456], ["C", 0.8333, 0.5, 0.3456], ["C", 0.0, 0.8333, 0.3456], ["C", 0.0, 0.3333, 0.3456], ["H", 0.1667, 0.6667, 0.3234], ["H", 0.3333, 0.0, 0.3234], ["H", 0.1667, 0.1667, 0.3234], ["H", 0.3333, 0.5, 0.3234], ["H", 0.5, 0.8333, 0.3234], ["H", 0.5, 0.3333, 0.3234], ["H", 0.6667, 0.6667, 0.3234], ["H", 0.8333, 0.0, 0.3234], ["H", 0.6667, 0.1667, 0.3234], ["H", 0.8333, 0.5, 0.3234], ["H", 0.0, 0.8333, 0.3234], ["H", 0.0, 0.3333, 0.3234], ["Si", 0.9984, 0.4984, 0.9994], ["Si", 0.1733, 0.8326, 0.9986], ["Si", 0.003, 0.9988, 0.0096], ["Si", 0.1627, 0.3289, 0.9984], ["Si", 0.3362, 0.6668, 0.0], ["Si", 0.3304, 0.1577, 0.9997], ["Si", 0.4919, 0.4942, 0.001], ["Si", 0.6679, 0.8296, 0.9976], ["Si", 0.501, 0.0012, 0.9983], ["Si", 0.6611, 0.3377, 0.9997], ["Si", 0.8383, 0.667, 0.9989], ["Si", 0.8308, 0.1721, 0.998], ["C", 0.1667, 0.6642, 0.0124], ["C", 0.3346, 0.997, 0.0132], ["C", 0.1685, 0.1667, 0.0138], ["C", 0.329, 0.4975, 0.0132], ["C", 0.5036, 0.8343, 0.0122], ["C", 0.4936, 0.3293, 0.0133], ["C", 0.6668, 0.6629, 0.0118], ["C", 0.8339, 0.0009, 0.0117], ["C", 0.6652, 0.1697, 0.0121], ["C", 0.8338, 0.5006, 0.0127], ["C", 0.0031, 0.8313, 0.013], ["C", 0.9986, 0.3325, 0.0125], ["Si", 0.1671, 0.6661, 0.0515], ["Si", 0.3344, 0.9993, 0.0517], ["Si", 0.168, 0.1679, 0.0531], ["Si", 0.3318, 0.4996, 0.0519], ["Si", 0.5004, 0.8331, 0.0513], ["Si", 0.499, 0.332, 0.052], ["Si", 0.666, 0.6653, 0.0514], ["Si", 0.8326, 0.0006, 0.0525], ["Si", 0.6665, 0.1679, 0.0513], ["Si", 0.8331, 0.4997, 0.0517], ["Si", 0.0008, 0.832, 0.0529], ["Si", 0.9997, 0.3339, 0.0515], ["C", 0.1667, 0.5, 0.065], ["C", 0.3333, 0.8333, 0.065], ["C", 0.1667, 1.0, 0.065], ["C", 0.3333, 0.3333, 0.065], ["C", 0.5, 0.6667, 0.065], ["C", 0.5, 0.1667, 0.065], ["C", 0.6667, 0.5, 0.065], ["C", 0.8333, 0.8333, 0.065], ["C", 0.6667, 1.0, 0.065], ["C", 0.8333, 0.3333, 0.065], ["C", 0.0, 0.6667, 0.065], ["C", 0.0, 0.1667, 0.065], ["Si", 0.1667, 0.5, 0.1042], ["Si", 0.3333, 0.8333, 0.1042], ["Si", 0.1667, 1.0, 0.1042], ["Si", 0.3333, 0.3333, 0.1042], ["Si", 0.5, 0.6667, 0.1042], ["Si", 0.5, 0.1667, 0.1042], ["Si", 0.6667, 0.5, 0.1042], ["Si", 0.8333, 0.8333, 0.1042], ["Si", 0.6667, 1.0, 0.1042], ["Si", 0.8333, 0.3333, 0.1042], ["Si", 0.0, 0.6667, 0.1042], ["Si", 0.0, 0.1667, 0.1042], ["C", 0.1667, 0.6667, 0.1172], ["C", 0.3333, 0.0, 0.1172], ["C", 0.1667, 0.1667, 0.1172], ["C", 0.3333, 0.5, 0.1172], ["C", 0.5, 0.8333, 0.1172], ["C", 0.5, 0.3333, 0.1172], ["C", 0.6667, 0.6667, 0.1172], ["C", 0.8333, 0.0, 0.1172], ["C", 0.6667, 0.1667, 0.1172], ["C", 0.8333, 0.5, 0.1172], ["C", 0.0, 0.8333, 0.1172], ["C", 0.0, 0.3333, 0.1172], ["Si", 0.1667, 0.6667, 0.1563], ["Si", 0.3333, 0.0, 0.1563], ["Si", 0.1667, 0.1667, 0.1563], ["Si", 0.3333, 0.5, 0.1563], ["Si", 0.5, 0.8333, 0.1563], ["Si", 0.5, 0.3333, 0.1563], ["Si", 0.6667, 0.6667, 0.1563], ["Si", 0.8333, 0.0, 0.1563], ["Si", 0.6667, 0.1667, 0.1563], ["Si", 0.8333, 0.5, 0.1563], ["Si", 0.0, 0.8333, 0.1563], ["Si", 0.0, 0.3333, 0.1563], ["C", 1.0, 0.5, 0.1692], ["C", 0.1667, 0.8333, 0.1692], ["C", 0.0, 0.0, 0.1692], ["C", 0.1667, 0.3333, 0.1692], ["C", 0.3333, 0.6667, 0.1692], ["C", 0.3333, 0.1667, 0.1692], ["C", 0.5, 0.5, 0.1692], ["C", 0.6667, 0.8333, 0.1692], ["C", 0.5, 1.0, 0.1692], ["C", 0.6667, 0.3333, 0.1692], ["C", 0.8333, 0.6667, 0.1692], ["C", 0.8333, 0.1667, 0.1692], ["Si", 1.0, 0.5, 0.2084], ["Si", 0.1667, 0.8333, 0.2084], ["Si", 0.0, 0.0, 0.2084], ["Si", 0.1667, 0.3333, 0.2084], ["Si", 0.3333, 0.6667, 0.2084], ["Si", 0.3333, 0.1667, 0.2084], ["Si", 0.5, 0.5, 0.2084], ["Si", 0.6667, 0.8333, 0.2084], ["Si", 0.5, 1.0, 0.2084], ["Si", 0.6667, 0.3333, 0.2084], ["Si", 0.8333, 0.6667, 0.2084], ["Si", 0.8333, 0.1667, 0.2084], ["C", 0.1667, 0.6667, 0.2214], ["C", 0.3333, 0.0, 0.2214], ["C", 0.1667, 0.1667, 0.2214], ["C", 0.3333, 0.5, 0.2214], ["C", 0.5, 0.8333, 0.2214], ["C", 0.5, 0.3333, 0.2214], ["C", 0.6667, 0.6667, 0.2214], ["C", 0.8333, 0.0, 0.2214], ["C", 0.6667, 0.1667, 0.2214], ["C", 0.8333, 0.5, 0.2214], ["C", 0.0, 0.8333, 0.2214], ["C", 0.0, 0.3333, 0.2214], ["H", 0.1667, 0.6667, 0.2436], ["H", 0.3333, 0.0, 0.2436], ["H", 0.1667, 0.1667, 0.2436], ["H", 0.3333, 0.5, 0.2436], ["H", 0.5, 0.8333, 0.2436], ["H", 0.5, 0.3333, 0.2436], ["H", 0.6667, 0.6667, 0.2436], ["H", 0.8333, 0.0, 0.2436], ["H", 0.6667, 0.1667, 0.2436], ["H", 0.8333, 0.5, 0.2436], ["H", 0.0, 0.8333, 0.2436], ["H", 0.0, 0.3333, 0.2436], ["Ba", 0.4181, 0.1937, 0.8186], ["N", 0.1311, 0.2858, 0.6046], ["O", 0.511, 0.5523, 0.7837], ["Tb", 0.7375, 0.6278, 0.8037], ["O", 0.9508, 0.9779, 0.9086], ["O", 0.2043, 0.2105, 0.739], ["Tb", 0.9758, 0.4748, 0.8019], ["Tb", 0.5579, 0.88, 0.6301], ["O", 0.6144, 0.9893, 0.8984], ["Ba", 0.9152, 0.2678, 0.6312], ["N", 0.1027, 0.4409, 0.8358], ["O", 0.7116, 0.4379, 0.6635], ["O", 0.4759, 0.4862, 0.9669], ["O", 0.6547, 0.3615, 0.9664], ["O", 0.6842, 0.2837, 0.7271], ["O", 0.9957, 0.0577, 0.6753], ["O", 0.1669, 0.5035, 0.6539], ["O", 0.8028, 0.7655, 0.7055], ["O", 0.3777, 0.4213, 0.6678], ["O", 0.1417, 0.4168, 0.7105], ["Tb", 0.9146, 0.0348, 0.9508], ["Tb", 0.2866, 0.7767, 0.7547], ["O", 0.6756, 0.3318, 0.6018], ["O", 0.344, 0.6661, 0.9659], ["O", 0.8448, 0.7247, 0.5994], ["Ba", 0.9246, 0.4818, 0.6999], ["Tb", 0.1745, 0.6948, 0.631], ["Tb", 0.7944, 0.3242, 0.941], ["O", 0.2073, 0.5676, 0.7792], ["Tb", 0.3952, 0.8691, 0.8713], ["Tb", 0.6957, 0.1392, 0.754], ["Tb", 0.0984, 0.5412, 0.8757], ["O", 0.5039, 0.0016, 0.965], ["Tb", 0.7279, 0.1751, 0.8718], ["Ba", 0.8934, 0.0499, 0.8045], ["N", 0.7494, 0.9941, 0.5957], ["Ba", 0.4838, 0.3223, 0.7492], ["O", 0.7365, 0.4166, 0.8126], ["Ba", 0.6902, 0.4707, 0.8677], ["O", 0.9898, 0.4901, 0.9647], ["O", 0.7937, 0.8114, 0.7752], ["Ba", 0.4854, 0.1893, 0.6377], ["O", 0.3505, 0.6739, 0.6034], ["Ba", 0.1212, 0.214, 0.8628], ["N", 0.1301, 0.775, 0.7245], ["Tb", 0.7717, 0.8795, 0.8784], ["Tb", 0.4264, 0.5573, 0.8851], ["O", 0.6155, 0.7271, 0.9077], ["N", 0.829, 0.1672, 0.9626], ["O", 0.9894, 0.6939, 0.7984], ["O", 0.4329, 0.7125, 0.8495], ["Ba", 0.4537, 0.9965, 0.6992], ["Tb", 0.0443, 0.8286, 0.8361], ["Tb", 0.0515, 0.8603, 0.6898], ["Tb", 0.3367, 0.6107, 0.6863], ["O", 0.3195, 0.6871, 0.9064], ["O", 0.0003, 0.711, 0.6558], ["Ba", 0.0511, 0.9938, 0.6202], ["Tb", 0.661, 0.62, 0.9425], ["O", 0.8592, 0.6824, 0.9651], ["N", 0.1295, 0.0512, 0.818], ["Tb", 0.2016, 0.2353, 0.6924], ["O", 0.3131, 0.1436, 0.9665], ["O", 0.4836, 0.9976, 0.6026], ["O", 0.2256, 0.3935, 0.9053], ["Tb", 0.767, 0.9457, 0.6875], ["O", 0.3176, 0.1634, 0.6011], ["N", 0.8731, 0.395, 0.8959], ["O", 0.1624, 0.8459, 0.6006], ["N", 0.1598, 0.3127, 0.9634], ["O", 0.4192, 0.7392, 0.7269], ["O", 0.7105, 0.9784, 0.7294], ["Tb", 0.1448, 0.3721, 0.7525], ["N", 0.9902, 0.5122, 0.6058], ["Tb", 0.1744, 0.5022, 0.9407], ["O", 0.519, 0.507, 0.6028], ["Tb", 0.3371, 0.3059, 0.9389], ["O", 0.5155, 0.5241, 0.7202], ["Tb", 0.6169, 0.7286, 0.7436], ["O", 0.5128, 0.1018, 0.855], ["O", 0.6736, 0.0511, 0.6609], ["O", 0.59, 0.7415, 0.6647], ["Ba", 0.0635, 0.8017, 0.9232], ["Tb", 0.5159, 0.8504, 0.9375], ["O", 0.4559, 0.0175, 0.7633], ["Tb", 0.6226, 0.5668, 0.6808], ["N", 0.6899, 0.8345, 0.9625], ["Tb", 0.3171, 0.4609, 0.6246], ["O", 0.3635, 0.8057, 0.6611], ["O", 0.1742, 0.8275, 0.9657], ["O", 0.2659, 0.0714, 0.6829], ["N", 0.153, 0.7722, 0.8698], ["O", 0.5251, 0.4406, 0.9101], ["Ba", 0.0581, 0.9214, 0.7609], ["O", 0.4007, 0.4191, 0.8463], ["Tb", 0.8151, 0.5438, 0.6236], ["Tb", 0.3422, 0.5472, 0.8175], ["O", 0.8361, 0.0753, 0.8533], ["O", 0.9263, 0.2833, 0.7717], ["N", 0.803, 0.7372, 0.8464]]}, "definitions": "The barrier for holes is the channel's valence edge less the insulator's, and that for electrons is the insulator's conduction edge less the channel's. By our own rule, the glass's valence edge passes over one filled level for every 20 anions, which in oxides usually puts it 0.2 to 0.7 eV under the highest, and with nitrogen can put it further. Its conduction edge passes over up to as many empty levels that are spread over fewer than ten atoms.", "notes_on_the_results": {"known_limit": "Against 12 measured cases on GaN and SiC, ten of this method's conduction edges were within about 0.8 eV, as often high as low. MgO's was about 3 eV too low, and that of an oxide of Al and Ti 1.5 eV too high. So a change in the barrier for electrons between insulators was no better than predicting none. Where our DFT code holds a lanthanide's 4f shell in the core, it uses pslibrary's PAW files with an added f projector. That projector was set by agreement with VASP, so a repeat in VASP isn't wholly independent. "}, "run_times": ["r²SCAN and HSE06 on the channel's crystal in our DFT code (8 atoms): 8 s on 16 vCPUs (Intel Xeon).", "melt, quench and vibrations of the glass with PET-MAD, 6 runs (96 atoms): 1,498 to 1,754 s each on 4 vCPUs (AMD EPYC).", "r²SCAN relaxation of the glass in our DFT code, 6 runs (96 atoms): 163 to 958 s each on 16 vCPUs (AMD EPYC, Intel Xeon).", "levels of the glass in our DFT code, once with HSE06 and twice with dielectric-dependent PBE0, 6 runs (96 atoms): 318 to 675 s each on 16 vCPUs (AMD EPYC, Intel Xeon).", "melt and quench of the insulator on the channel with PET-MAD, 10 runs (268 atoms): 740 to 1,811 s each on 16 vCPUs (AMD EPYC, Intel Xeon).", "r²SCAN relaxation of the stack in our DFT code, 10 runs (364 atoms): 273 to 986 s each on 16 vCPUs (AMD EPYC, Intel Xeon)."]}